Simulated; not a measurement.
{"formula": "YCu2Si", "space_group": "Cmcm", "property": "relaxed structure and formation energy", "method": {"name": "r²SCAN", "program": "dft", "known_error": "On alloys and other crystals with few anions or none in our tests, it missed measured formation enthalpies by 0.05 eV per atom and volumes by 1.5% on average. Its competing phases and elements may have used any of our builds. Put on one zero, their energies agreed within 0.13 meV per atom in nine of ten, but about one magnetic run in fifty ended in another state."}, "notes": ["A learned potential took the relaxation's first steps, and DFT finished it. No distortion of lower symmetry was looked for, except any that an order of spins or orbitals brings, so the crystal may be unstable against one.", "The hull is built from a list of measured and predicted phases of these elements, in the same method. Most of those were relaxed by a learned potential and then loosely by DFT, which in a few left the potential's cell as it was.", "In our tests the cohesive energies of 22 transition metals missed by 0.4 eV per atom on average, and a compound carries its elements' errors in proportion.", "The states at the Fermi level are averaged over about 0.1 eV.", "The formation energy is relative to hcp Y (ferromagnetic in r²SCAN, unlike the real metal; the moments lower that metal by about 40 meV per Y atom), fcc Cu and diamond Si.", "Our list of phases has no other structure of this formula, so none was compared."], "values": {"formation_energy_eV_per_atom": -0.463, "energy_above_hull_meV_per_atom": 89, "cohesive_energy_eV_per_atom": 4.61, "band_gap_eV": 0.0, "states_at_fermi_level_per_eV_per_atom": 0.46, "unenhanced_sommerfeld_coefficient_mJ_per_K2_per_mol_of_atoms": 1.07, "density_g_per_cm3": 6.24, "volume_Å3_per_atom": 16.23, "magnetic_order": "none", "dimensions_of_bonding": 3, "is_polar": false, "nearest_neighbours_Å": {"Cu–Si": 2.46, "Y–Si": 2.88}, "neighbours": {"Y": "3 Si (1 at 2.88 and 2 at 2.93 Å), 10 Cu (4 at 2.90, 2 at 3.13 and 4 at 3.18 Å) and 2 Y at 3.57 Å [2 more Si at 3.52 Å]", "Cu": "3 Si (2 at 2.46 and 1 at 2.50 Å), 4 Cu (1 at 2.46, 1 at 2.90 and 2 at 3.09 Å) and 5 Y (2 at 2.90, 1 at 3.13 and 2 at 3.18 Å)", "Si": "6 Cu (4 at 2.46 and 2 at 2.50 Å) and 3 Y (1 at 2.88 and 2 at 2.93 Å)"}, "shortest_distances_of_other_pairs_Å": {"Si–Si": 3.88}, "lowest_mixture_of_other_formulas": [{"formula": "YCuSi", "space_group": "P6_3/mmc", "share_of_atoms": 0.75, "formation_energy_eV_per_atom": -0.736, "structure_is_from": "the Materials Project"}, {"formula": "Cu", "share_of_atoms": 0.25}], "energy_above_that_mixture_meV_per_atom": 89}, "structure": {"cell": {"a": 3.993, "b": 10.049, "c": 6.471}, "sites": [["Y", "4c", 0, 0.0747, 0.25], ["Cu", "8f", 0, 0.3611, 0.0596], ["Si", "4c", 0, 0.7881, 0.25]], "relaxed_in": "r²SCAN", "before_relaxation": {"source": "a calculated one from the Alexandria database", "space_group": "Cmcm", "cell": {"a": 4.019, "b": 10.044, "c": 6.556}, "sites": [["Y", "4c", 0, 0.0744, 0.25], ["Cu", "8f", 0, 0.3621, 0.0589], ["Si", "4c", 0, 0.7876, 0.25]]}}, "notes_on_the_results": {"notes": ["No lower state came from starting with parallel or opposed spins."]}, "run_times": {"relaxation_and_ground_state": ["The learned potential PET-MAD, first guess at the structure, which DFT may not use (8 atoms): 12 s on 4 vCPUs (AMD EPYC).", "r²SCAN single point, 8 runs (8 atoms): from 8 s (288 k-points, light settings) to 38 s (240 k-points, spin-polarised, light settings) on 4 vCPUs (Intel Xeon), summing to 2.5 min.", "r²SCAN single point, 4 runs (16 atoms, spin-polarised, light settings): from 20 s to 29 s (both of those: 144 k-points) on 16 vCPUs (Intel Xeon), summing to 95 s.", "r²SCAN relaxation, 2 runs (8 atoms): 12 s (750 k-points, 3 steps) and 15 s (300 k-points, 7 steps) on 16 vCPUs (Intel Xeon).", "r²SCAN single point with band energies (8 atoms, 320 k-points, bands at 301 k-points): 12 s on 16 vCPUs (Intel Xeon).", "Together these used 47 vCPU-minutes."]}}